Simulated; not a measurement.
{"formula": "AgAu2Cd4", "space_group": "R-3m", "property": "Bader charges", "method": {"name": "r²SCAN, with Bader's analysis of the density", "program": "our DFT code", "known_error": "In our tests on over 100 crystals, our DFT code's and VASP's mean charges of an element differed by 0.01 e in the median, and by about 0.3 e at most, in perchlorates, where our DFT code's match a calculation with all the electrons."}, "notes": ["A Bader charge is not an oxidation state: in a salt it's usually smaller, and in an alloy it also counts how the atoms share the space.", "Our own script averages the atoms' charges, and gives any maximum of the density on a bond between two like atoms of a non-metal or metalloid to those atoms.", "Electrons between the atoms, as in an electride, count as an atom's unless the density has a maximum there.", "The values leave out spin–orbit coupling."], "values": {"mean_charges_e": {"Ag": -0.07, "Au": -0.79, "Cd": 0.41}, "mean_basin_volumes_Å3": {"Ag": 18.1, "Au": 23.8, "Cd": 19.3}}, "structure": {"cell": {"a": 4.688, "c": 22.528}, "sites": [["Ag", "3a", 0, 0, 0], ["Au", "6c", 0, 0, 0.2518], ["Cd", "6c", 0, 0, 0.1286], ["Cd", "6c", 0, 0, 0.3817]], "relaxed_in": "r²SCAN", "starting_structure": "a calculated one from the Alexandria database"}, "ground_state": {"method": "r²SCAN", "program": "our DFT code", "energy_above_hull_meV_per_atom": 0, "magnetic_order": "none"}, "run_times": {"this_property": ["Our DFT code, r²SCAN single point with Bader charges (7 atoms, 784 k-points): 28 s on 4 vCPUs (Intel Xeon)."]}}